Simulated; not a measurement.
{"formula": "Tl2HCl3", "space_group": "P-1", "property": "electric field gradients and quadrupole couplings", "method": {"name": "r²SCAN+rVV10", "program": "dft", "known_error": "In our tests on 74 crystals, 83 quadrupole couplings of various elements lay typically 10% from the measured ones, and within 25% four times in five, though small ones can be far off."}, "notes": ["The gradients are for atoms at rest. Vzz is the tensor's principal value of largest size. A coupling is the size of eQVzz/h, for the isotope's tabulated quadrupole moment Q (Stone, IAEA, INDC(NDS)-0833, 2021). A site's number counts its element's sites in the structure's order.", "Spin–orbit coupling is left out, which can move the gradients at and beside Tl. In our tests it moved some heavy elements' by next to nothing, and Bi's in Bi₂Se₃ by over half.", "We haven't compared a gradient at Tl1 and Tl2 with measurement, so the known error doesn't cover it.", "Our tests had no ²H.", "The remaining notes are on the crystal's structure and ground state.", "Without spin–orbit coupling, the gap in r²SCAN+rVV10 of a halide of Tl or Pb is typically about 10% too narrow.", "With spin–orbit coupling a gap in r²SCAN+rVV10 is usually too narrow, so it needn't be nearer the real one than the gap without."], "caution": "Some of these results are doubtful; see the notes after them.", "values": {"sites": {"Tl1": {"Vzz_1e21_V_per_m2": 7.06, "asymmetry": 0.83}, "Tl2": {"Vzz_1e21_V_per_m2": 7.33, "asymmetry": 0.62}, "H": {"Vzz_1e21_V_per_m2": 0.99, "asymmetry": 0.03, "isotope": "2H", "quadrupole_coupling_size_MHz": 0.068, "highest_NQR_line_MHz": 0.052}, "Cl1": {"Vzz_1e21_V_per_m2": 7.29, "asymmetry": 0.25, "Vzz_axis": "towards a neighbouring H", "isotope": "35Cl", "quadrupole_coupling_size_MHz": 14.4, "highest_NQR_line_MHz": 7.28}, "Cl2": {"Vzz_1e21_V_per_m2": 1.06, "asymmetry": 0.66, "Vzz_axis": "at 59° to its shortest bond (to Tl)", "isotope": "35Cl", "quadrupole_coupling_size_MHz": 2.09, "highest_NQR_line_MHz": 1.12}, "Cl3": {"Vzz_1e21_V_per_m2": 19.5, "asymmetry": 0.03, "Vzz_axis": "towards a neighbouring H", "isotope": "35Cl", "quadrupole_coupling_size_MHz": 38.5, "highest_NQR_line_MHz": 19.2}}}, "structure": {"cell": {"a": 5.271, "b": 6.517, "c": 10.647, "alpha": 93, "beta": 113.85, "gamma": 86.91}, "sites": [["Tl", "2i", 0.1293, 0.2741, 0.3976], ["Tl", "2i", 0.1913, 0.271, 0.936], ["H", "2i", 0.3669, 0.6583, 0.3218], ["Cl", "2i", 0.195, 0.8056, 0.4098], ["Cl", "2i", 0.1787, 0.8109, 0.9056], ["Cl", "2i", 0.5058, 0.4754, 0.7448]], "relaxed_in": "r²SCAN+rVV10", "starting_structure": "a calculated one from the Alexandria database"}, "ground_state": {"method": "r²SCAN+rVV10", "program": "dft", "energy_above_hull_meV_per_atom": 40, "magnetic_order": "none"}, "notes_on_the_results": {"notes": ["By Löwdin's projections, Cl1's p orbital along the axis of Vzz holds 1.71 electrons, and the two across it 1.86 each on average; Cl2's p orbital along the axis of Vzz holds 1.80 electrons, and the two across it 1.83 each on average; Cl3's p orbital along the axis of Vzz holds 1.50 electrons, and the two across it 1.90 each on average. These counts move charge from anions to cations, so they compare only between sites with like neighbours, and to about 0.03 electron. In our tests such counts followed large changes of a gradient, but not always those of about 10%.", "Where the asymmetry is near 1, Vzz's sign and axis say little.", "The remaining notes are on the crystal's structure and ground state.", "The crystal's relaxation moved far from the starting structure."]}, "run_times": {"this_property": ["r²SCAN+rVV10 single point with electric field gradients (12 atoms, 112 k-points): 10 s on 16 vCPUs (Intel Xeon).", "r²SCAN+rVV10 single point (12 atoms, 112 k-points): 12 s on 16 vCPUs (Intel Xeon).", "Together these used 5.9 vCPU-minutes."]}}